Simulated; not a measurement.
{"material": "amorphous Sc₀.₈Si₀.₂O₁.₆ on monolayer WS₂", "family": "amorphous insulators on monolayer channels", "design": {"channel": "WS2", "host": "Sc", "guest": "Si", "share": 0.2, "nitrogen": 0}, "what": "one periodic stack of amorphous Sc₀.₈Si₀.₂O₁.₆ and monolayer WS₂, with two interfaces", "formula": "Sc36W12H8O76S24Si9", "method": "A stack is periodic, with one perfect trigonal prismatic sheet of 12 formula units between the two faces of a film of the insulator. The film was melted and quenched alone by the learned potential PET-MAD, with every mass set to 25 u, and four hydrogens on each face, which extra anions balance (two H₂O in an oxide). Restraints kept it within 21 Å, the anions apart, and each hydrogen on an anion near its face. That potential, with D3's dispersion, laid the sheet on the film and set the stack's height. Then r²SCAN+rVV10 relaxed its atoms for up to about eight steps at Γ, and r²SCAN at one other k-point lined up the sheet and the film's middle by the potentials at their atoms. The insulator's edges are medians over 6 cells of the glass alone, which PET-MAD quenched and r²SCAN relaxed. They are from PBE0 with 1/ε∞ of exact exchange, in one snapshot of PET-MAD's zero-point and 300 K vibrations. The sheet is cut from the 2H crystal, as r²SCAN+rVV10 relaxes that. Its edges are the free sheet's in HSE06, each moved as spin–orbit coupling moves r²SCAN's. The code is our DFT code, but for the crystal, the spin–orbit shifts and the glass's ε∞, which are VASP's.", "check_against_measurements": {"summary": "This method failed its check, against 20 barriers for holes by photoemission on MoS₂ and WS₂ of one or more layers. A change of insulator was 1.31 eV off (root mean square), where 0.5 was allowed and predicting no change gives 1.28. The values were 1.0 eV off, and the worst, one each of TiO₂ and ZnO, 2.5 eV. Three changes of channel on silica were 0.95 eV off, against 0.57. Six conduction edges by internal photoemission were from 0.4 eV too low to 1.4 eV too high. These figures are from before hydrogen was tethered to the anions in the melt. The channel's gap, which the barrier for electrons subtracts, is unchecked, as are the density, the permittivity and the bonds.", "properties": {}}, "caveats": ["The barriers rest on the dipoles of the film's faces, which the potential and the assumed amount of hydrogen set, and the standard errors leave that out. The potential feels no long-range field, and nothing keeps a film unpolarised. So a stack's barriers are for the film's middle, between faces whose own can differ by 2 eV. An insulator that is grown on a sheet may meet it quite differently, and its screening of the sheet's gap isn't included.", "A stack has a gap if r²SCAN gives it over 0.3 eV at its one k-point. The others are averaged in, and the mean is unsound if they are the majority.", "By our own rule, a cell is partly crystallised if its cations' strongest Bragg peak is over half a perfect crystal's. Glassy ones have 0.15 to 0.4 of it, and some lie between.", "The hybrid's gaps of these glasses can miss those of real films by about 2 eV either way. Silica's is 9.9 eV against a measured 8.9 (Afanas'ev and Stesmans, 2000).", "The quick quench leaves defects in some films, such as molecules of water, or silicon with under four anions."], "this_stack": {"electron_barrier_ev": 2.007, "hole_barrier_ev": 2.388, "r2scan_gap_at_one_k_point_ev": 2.431}, "mean_of_all_stacks": {"electron_barrier_ev": 2.26, "hole_barrier_ev": 2.135, "percent_with_a_gap": 100.0}, "partly_crystallised": false, "strongest_bragg_peak_of_the_cations": 0.196, "closest_pair_across_without_hydrogen": {"atoms": "S–O", "angstrom": 2.87}, "hydrogens_on_no_anion": 0, "oxygens_with_two_or_more_hydrogens": 0, "silicons_with_under_four_anions": 0, "quench_ps": 14.7, "structure_from_learned_potential": {"lattice_angstrom": [[10.97, 0.0, 0.0], [-5.485, 9.5, 0.0], [0.0, 0.0, 23.169]], "sites_fractional": [["W", 0.153, 0.6749, 0.0653], ["S", 0.8186, 0.3412, 0.9985], ["S", 0.8202, 0.3426, 0.1339], ["W", 0.3197, 0.0086, 0.065], ["S", 0.9859, 0.674, 0.9978], ["S", 0.9863, 0.6772, 0.1318], ["W", 0.1538, 0.1761, 0.0645], ["S", 0.8177, 0.8417, 0.9977], ["S", 0.82, 0.8425, 0.1328], ["W", 0.3198, 0.5082, 0.0659], ["S", 0.9858, 0.1756, 0.9977], ["S", 0.9873, 0.1759, 0.1321], ["W", 0.4866, 0.8417, 0.0661], ["S", 0.1533, 0.5087, 0.9983], ["S", 0.1531, 0.5087, 0.1327], ["W", 0.4856, 0.3412, 0.0659], ["S", 0.1535, 0.0087, 0.9972], ["S", 0.1516, 0.008, 0.1309], ["W", 0.653, 0.6751, 0.066], ["S", 0.321, 0.3433, 0.9978], ["S", 0.3188, 0.3415, 0.1332], ["W", 0.8197, 0.0086, 0.0656], ["S", 0.4863, 0.675, 0.9987], ["S", 0.4866, 0.6752, 0.1333], ["W", 0.6529, 0.176, 0.0666], ["S", 0.3206, 0.8415, 0.9982], ["S", 0.3192, 0.8421, 0.1329], ["W", 0.819, 0.5074, 0.0659], ["S", 0.4871, 0.1756, 0.9983], ["S", 0.4841, 0.1742, 0.1332], ["W", 0.985, 0.842, 0.0644], ["S", 0.6527, 0.5083, 0.9986], ["S", 0.6525, 0.508, 0.1337], ["W", 0.9859, 0.3424, 0.0656], ["S", 0.6533, 0.0104, 0.9997], ["S", 0.6533, 0.0084, 0.1335], ["Sc", 0.0775, 0.1899, 0.589], ["Sc", 0.5461, 0.7134, 0.7143], ["Sc", 0.3773, 0.5519, 0.6026], ["O", 0.423, 0.5982, 0.3557], ["Sc", 0.736, 0.6056, 0.6031], ["Sc", 0.1984, 0.166, 0.3203], ["O", 0.316, 0.0603, 0.3677], ["O", 0.3801, 0.899, 0.5367], ["O", 0.7567, 0.5189, 0.5229], ["O", 0.4197, 0.1465, 0.4949], ["O", 0.6474, 0.9928, 0.3338], ["O", 0.9818, 0.1608, 0.6835], ["O", 0.9268, 0.9684, 0.4727], ["O", 0.8573, 0.5901, 0.7839], ["O", 0.604, 0.0327, 0.6776], ["O", 0.0662, 0.6209, 0.5466], ["Si", 0.998, 0.899, 0.6363], ["O", 0.2891, 0.8635, 0.6785], ["O", 0.4751, 0.144, 0.614], ["Sc", 0.37, 0.477, 0.4402], ["Si", 0.7937, 0.1854, 0.5534], ["Si", 0.6677, 0.5878, 0.4792], ["O", 0.683, 0.4071, 0.6293], ["Sc", 0.4835, 0.0266, 0.3324], ["Sc", 0.5298, 0.0302, 0.4766], ["O", 0.697, 0.7026, 0.5331], ["O", 0.5251, 0.4223, 0.4771], ["O", 0.5184, 0.1702, 0.2694], ["Sc", 0.009, 0.5557, 0.7735], ["O", 0.6347, 0.1746, 0.8165], ["O", 0.8858, 0.8929, 0.8181], ["O", 0.9464, 0.7402, 0.6157], ["O", 0.1057, 0.8592, 0.4687], ["O", 0.3096, 0.8245, 0.3098], ["Sc", 0.5704, 0.8258, 0.3943], ["O", 0.3752, 0.0098, 0.7676], ["Sc", 0.6624, 0.2347, 0.6676], ["O", 0.4213, 0.8871, 0.4123], ["Sc", 0.2257, 0.0217, 0.5234], ["Sc", 0.1161, 0.6956, 0.628], ["O", 0.7594, 0.8309, 0.3587], ["Sc", 0.9302, 0.5753, 0.3177], ["Sc", 0.7676, 0.9085, 0.5224], ["Sc", 0.2679, 0.6904, 0.5189], ["O", 0.2699, 0.1032, 0.254], ["Sc", 0.5171, 0.4137, 0.6779], ["O", 0.3048, 0.2378, 0.6764], ["O", 0.5599, 0.3993, 0.358], ["O", 0.5576, 0.7756, 0.6317], ["O", 0.9329, 0.4675, 0.4142], ["O", 0.2925, 0.6836, 0.6074], ["Sc", 0.0852, 0.3316, 0.8308], ["O", 0.9055, 0.1891, 0.3905], ["O", 0.323, 0.612, 0.2551], ["Sc", 0.2202, 0.8565, 0.3937], ["O", 0.1505, 0.4121, 0.4327], ["O", 0.6897, 0.018, 0.5723], ["O", 0.4004, 0.5112, 0.6969], ["Sc", 0.0577, 0.1785, 0.444], ["O", 0.9049, 0.96, 0.6043], ["O", 0.1514, 0.212, 0.7881], ["Si", 0.801, 0.2435, 0.7989], ["O", 0.1292, 0.551, 0.337], ["O", 0.6169, 0.6812, 0.7978], ["O", 0.682, 0.6247, 0.6878], ["O", 0.2736, 0.271, 0.4102], ["Sc", 0.7076, 0.8995, 0.8218], ["O", 0.4442, 0.8024, 0.7529], ["Si", 0.0998, 0.5116, 0.406], ["O", 0.7454, 0.8981, 0.7296], ["O", 0.5003, 0.4573, 0.5944], ["O", 0.9998, 0.1043, 0.2687], ["O", 0.5292, 0.2522, 0.7282], ["O", 0.8341, 0.2604, 0.6165], ["O", 0.2448, 0.4635, 0.8731], ["O", 0.4288, 0.227, 0.8366], ["Sc", 0.4433, 0.2429, 0.4147], ["O", 0.0869, 0.6375, 0.249], ["Sc", 0.6229, 0.3854, 0.2804], ["O", 0.1695, 0.6612, 0.4396], ["O", 0.6499, 0.9371, 0.4645], ["O", 0.5229, 0.532, 0.2689], ["Sc", 0.9361, 0.8544, 0.4071], ["O", 0.2513, 0.3578, 0.2956], ["Sc", 0.9596, 0.6244, 0.4788], ["O", 0.0337, 0.0468, 0.3722], ["Sc", 0.3319, 0.0768, 0.6735], ["O", 0.0001, 0.9044, 0.7062], ["O", 0.0283, 0.7573, 0.3611], ["O", 0.7922, 0.3642, 0.3091], ["Sc", 0.7649, 0.0058, 0.6592], ["O", 0.7776, 0.5955, 0.2914], ["O", 0.5978, 0.8706, 0.8892], ["O", 0.6994, 0.2288, 0.5153], ["Sc", 0.9919, 0.3655, 0.6748], ["O", 0.352, 0.5659, 0.5161], ["Si", 0.3229, 0.8421, 0.7485], ["Sc", 0.5671, 0.3201, 0.5489], ["O", 0.1751, 0.1734, 0.5226], ["Sc", 0.7848, 0.2707, 0.3825], ["O", 0.8163, 0.2947, 0.7318], ["O", 0.8003, 0.6434, 0.4314], ["O", 0.9188, 0.3774, 0.8353], ["O", 0.8527, 0.1271, 0.8076], ["O", 0.5848, 0.1663, 0.4031], ["Si", 0.2296, 0.667, 0.2868], ["Sc", 0.9747, 0.0459, 0.7596], ["O", 0.167, 0.3824, 0.6265], ["Sc", 0.6426, 0.6139, 0.3467], ["O", 0.1813, 0.7392, 0.7813], ["Si", 0.376, 0.5153, 0.2916], ["O", 0.0133, 0.5542, 0.6833], ["O", 0.1072, 0.4208, 0.7518], ["Sc", 0.8551, 0.0365, 0.3317], ["O", 0.9366, 0.1944, 0.5285], ["Sc", 0.8201, 0.7277, 0.7581], ["Sc", 0.2165, 0.3342, 0.7137], ["Si", 0.4945, 0.1672, 0.7898], ["O", 0.16, 0.9906, 0.6112], ["Sc", 0.4646, 0.8943, 0.6172], ["O", 0.579, 0.6462, 0.4355], ["H", 0.0117, 0.1566, 0.2338], ["H", 0.0906, 0.6892, 0.2144], ["H", 0.4151, 0.1385, 0.2573], ["H", 0.2341, 0.1023, 0.2161], ["H", 0.5255, 0.8854, 0.9046], ["H", 0.3014, 0.5428, 0.8952], ["H", 0.3372, 0.2161, 0.8283], ["H", 0.5601, 0.6093, 0.8252]]}, "structure_after_r2scan": {"lattice_angstrom": [[10.97, 0.0, 0.0], [-5.485, 9.5, 0.0], [0.0, 0.0, 23.169]], "sites_fractional": [["W", 0.1167, 0.6856, 0.0583], ["S", 0.7825, 0.3521, 0.9909], ["S", 0.784, 0.3538, 0.1269], ["W", 0.2836, 0.0194, 0.0585], ["S", 0.95, 0.6856, 0.9904], ["S", 0.9501, 0.6864, 0.126], ["W", 0.1172, 0.1865, 0.0582], ["S", 0.7828, 0.8526, 0.9902], ["S", 0.783, 0.8524, 0.1261], ["W", 0.2834, 0.5188, 0.0585], ["S", 0.9502, 0.1864, 0.9904], ["S", 0.9501, 0.1861, 0.1258], ["W", 0.4505, 0.8526, 0.0588], ["S", 0.1167, 0.5191, 0.9906], ["S", 0.1169, 0.5187, 0.1259], ["W", 0.4498, 0.3524, 0.0585], ["S", 0.117, 0.0193, 0.9904], ["S", 0.1156, 0.019, 0.1253], ["W", 0.6168, 0.6861, 0.0582], ["S", 0.2838, 0.3525, 0.9905], ["S", 0.2833, 0.3524, 0.1265], ["W", 0.783, 0.0189, 0.0584], ["S", 0.4492, 0.6853, 0.9909], ["S", 0.4506, 0.6856, 0.1262], ["W", 0.6168, 0.1866, 0.0595], ["S", 0.284, 0.8527, 0.9908], ["S", 0.2832, 0.8524, 0.1264], ["W", 0.7835, 0.5192, 0.0584], ["S", 0.4507, 0.1859, 0.991], ["S", 0.4493, 0.1864, 0.1266], ["W", 0.9492, 0.8523, 0.058], ["S", 0.6167, 0.519, 0.9906], ["S", 0.617, 0.5192, 0.1261], ["W", 0.9498, 0.353, 0.0584], ["S", 0.6167, 0.0215, 0.9918], ["S", 0.6171, 0.019, 0.1269], ["Sc", 0.0924, 0.1896, 0.5924], ["Sc", 0.5562, 0.7016, 0.7148], ["Sc", 0.3823, 0.5512, 0.604], ["O", 0.4326, 0.5874, 0.3566], ["Sc", 0.7387, 0.5989, 0.6063], ["Sc", 0.2079, 0.1498, 0.3186], ["O", 0.3263, 0.0554, 0.3681], ["O", 0.39, 0.901, 0.5386], ["O", 0.7635, 0.5153, 0.5255], ["O", 0.4326, 0.1453, 0.4968], ["O", 0.6663, 0.0044, 0.3379], ["O", 0.9933, 0.1646, 0.6885], ["O", 0.9387, 0.9644, 0.4728], ["O", 0.885, 0.6029, 0.7886], ["O", 0.6209, 0.0313, 0.6814], ["O", 0.076, 0.6342, 0.5492], ["Si", 0.0101, 0.8921, 0.6424], ["O", 0.3183, 0.8616, 0.687], ["O", 0.4808, 0.1308, 0.6181], ["Sc", 0.3794, 0.4746, 0.4423], ["Si", 0.8046, 0.1813, 0.5571], ["Si", 0.677, 0.5872, 0.4819], ["O", 0.6837, 0.3978, 0.6306], ["Sc", 0.4922, 0.0239, 0.3327], ["Sc", 0.541, 0.0304, 0.4783], ["O", 0.7088, 0.703, 0.5358], ["O", 0.5343, 0.4219, 0.4789], ["O", 0.5211, 0.1665, 0.2694], ["Sc", 0.0314, 0.5617, 0.7764], ["O", 0.6506, 0.1952, 0.8207], ["O", 0.8799, 0.8896, 0.8211], ["O", 0.9409, 0.7282, 0.6267], ["O", 0.12, 0.8579, 0.4692], ["O", 0.3252, 0.8158, 0.3129], ["Sc", 0.5863, 0.8281, 0.3979], ["O", 0.3934, 0.0073, 0.7775], ["Sc", 0.6709, 0.231, 0.671], ["O", 0.4325, 0.8834, 0.4152], ["Sc", 0.2424, 0.0088, 0.5283], ["Sc", 0.1325, 0.7102, 0.6311], ["O", 0.7687, 0.8289, 0.3601], ["Sc", 0.9395, 0.5677, 0.3187], ["Sc", 0.7855, 0.9112, 0.5249], ["Sc", 0.2754, 0.6916, 0.5209], ["O", 0.2632, 0.0696, 0.2524], ["Sc", 0.5156, 0.4028, 0.6779], ["O", 0.2963, 0.2205, 0.672], ["O", 0.5682, 0.3959, 0.3605], ["O", 0.5546, 0.7601, 0.6332], ["O", 0.9383, 0.4559, 0.4152], ["O", 0.2994, 0.6857, 0.6079], ["Sc", 0.1108, 0.347, 0.8335], ["O", 0.9223, 0.1848, 0.3907], ["O", 0.3274, 0.5981, 0.2567], ["Sc", 0.2312, 0.851, 0.3958], ["O", 0.1595, 0.4061, 0.4349], ["O", 0.7038, 0.0135, 0.5771], ["O", 0.4028, 0.5004, 0.6991], ["Sc", 0.0708, 0.1727, 0.444], ["O", 0.9307, 0.965, 0.6086], ["O", 0.1611, 0.2131, 0.7931], ["Si", 0.8129, 0.2476, 0.8005], ["O", 0.1364, 0.5423, 0.3385], ["O", 0.6217, 0.6724, 0.7999], ["O", 0.6814, 0.6099, 0.692], ["O", 0.2818, 0.2649, 0.4144], ["Sc", 0.6924, 0.8926, 0.8178], ["O", 0.4859, 0.8184, 0.7633], ["Si", 0.1057, 0.5027, 0.4077], ["O", 0.7579, 0.8859, 0.7273], ["O", 0.5043, 0.4524, 0.5954], ["O", 0.0132, 0.1007, 0.2677], ["O", 0.5273, 0.2431, 0.7296], ["O", 0.8438, 0.2592, 0.6196], ["O", 0.2773, 0.4944, 0.8665], ["O", 0.4334, 0.2334, 0.8375], ["Sc", 0.4516, 0.2395, 0.4168], ["O", 0.1026, 0.6422, 0.2503], ["Sc", 0.6306, 0.3821, 0.2828], ["O", 0.1748, 0.6527, 0.4413], ["O", 0.6654, 0.9402, 0.4675], ["O", 0.535, 0.5266, 0.2695], ["Sc", 0.9475, 0.8496, 0.4077], ["O", 0.2677, 0.3447, 0.2957], ["Sc", 0.9671, 0.6186, 0.4795], ["O", 0.0454, 0.04, 0.372], ["Sc", 0.339, 0.0672, 0.6783], ["O", 0.0205, 0.9116, 0.712], ["O", 0.0383, 0.748, 0.3637], ["O", 0.7987, 0.3576, 0.3098], ["Sc", 0.7866, 0.0129, 0.6634], ["O", 0.7867, 0.5904, 0.2951], ["O", 0.5867, 0.8709, 0.8864], ["O", 0.7088, 0.2226, 0.5187], ["Sc", 0.0053, 0.3737, 0.6761], ["O", 0.3589, 0.5656, 0.5174], ["Si", 0.3545, 0.8452, 0.7566], ["Sc", 0.5753, 0.3167, 0.5499], ["O", 0.1859, 0.1565, 0.5297], ["Sc", 0.7916, 0.2561, 0.3812], ["O", 0.8283, 0.3039, 0.734], ["O", 0.8096, 0.6414, 0.434], ["O", 0.9373, 0.3762, 0.8374], ["O", 0.844, 0.1167, 0.8049], ["O", 0.5928, 0.163, 0.4046], ["Si", 0.2398, 0.6588, 0.2892], ["Sc", 0.9793, 0.0429, 0.7663], ["O", 0.1746, 0.3839, 0.6283], ["Sc", 0.6505, 0.6102, 0.3489], ["O", 0.2155, 0.7329, 0.7889], ["Si", 0.3862, 0.5053, 0.2924], ["O", 0.0361, 0.5646, 0.6867], ["O", 0.1191, 0.4207, 0.7531], ["Sc", 0.8683, 0.0329, 0.3312], ["O", 0.9462, 0.1873, 0.532], ["Sc", 0.8252, 0.7245, 0.7628], ["Sc", 0.2176, 0.3226, 0.7153], ["Si", 0.504, 0.1713, 0.7942], ["O", 0.1717, 0.9489, 0.6164], ["Sc", 0.4789, 0.8948, 0.6198], ["O", 0.589, 0.6466, 0.4378], ["H", 0.0341, 0.1676, 0.2371], ["H", 0.1199, 0.718, 0.2241], ["H", 0.4194, 0.1274, 0.255], ["H", 0.2175, 0.0611, 0.216], ["H", 0.4987, 0.8674, 0.8934], ["H", 0.3329, 0.5955, 0.868], ["H", 0.3397, 0.2174, 0.8287], ["H", 0.5619, 0.6011, 0.8271]]}, "definitions": "The barrier for holes is the channel's valence edge less the insulator's, and that for electrons is the insulator's conduction edge less the channel's. By our own rule, the glass's valence edge passes over one filled level for every 20 anions, which in oxides usually puts it 0.2 to 0.7 eV under the highest, and with nitrogen can put it further. Its conduction edge passes over up to as many empty levels that are spread over fewer than ten atoms.", "run_times": ["r²SCAN and HSE06 on the channel in our DFT code, 2 runs (3 to 12 atoms): 22 to 28 s each on 16 vCPUs (AMD EPYC, Intel Xeon).", "melt, quench and vibrations of the glass with PET-MAD, 6 runs (104 atoms): 2,207 to 3,698 s each on 4 vCPUs (AMD EPYC).", "r²SCAN relaxation of the glass in our DFT code, 6 runs (104 atoms): 106 to 353 s each on 16 vCPUs (AMD EPYC, Intel Xeon).", "levels of the glass in our DFT code, once with HSE06 and twice with dielectric-dependent PBE0, 6 runs (104 atoms): 241 to 476 s each on 16 vCPUs (AMD EPYC, Intel Xeon).", "melt and quench of the film with PET-MAD, 16 runs (129 atoms): 1,829 to 2,538 s each on 4 vCPUs (AMD EPYC).", "relaxation of the sheet on the film with PET-MAD and D3, 16 runs (165 atoms): 393 to 1,036 s each on 4 vCPUs (AMD EPYC).", "r²SCAN+rVV10 relaxation of the stack in our DFT code, 16 runs (165 atoms): 64 to 180 s each on 16 vCPUs (AMD EPYC, Intel Xeon)."]}